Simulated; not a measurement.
{"material": "amorphous SiO₂/largely crystalline HfO₂ with an oxide layer of 50% Lu and 50% Mo", "family": "dipole layers between amorphous silica and largely crystalline hafnia", "design": {"dopant": "Lu", "codopant": "Mo", "share": 50}, "added_cations_1e14_per_cm2": {"Lu": 3.63, "Mo": 3.63}, "method": "Learned potentials made this structure. NEP89 quenched the two films, and PET-MAD relaxed them, and then, with every mass set to 25 u, melted the middle of the stack at 5000 K, held it at 3200 K for 4.5 ps, cooled it to 1400 K in 9 ps and then to 100 K, and relaxed it. r²SCAN at 500 eV (PAW, Γ point, dipole correction) then relaxed it for up to 12 steps, towards 0.12 eV/Å. Atoms tagged 0 stayed where the potentials put them, and those tagged 2 moved as one body. The undoped stacks' and crystalline oxides' values were calculated beforehand in the DFT code, with the same PAW files. A threshold shift is the vacuum step of a blank, which is the same stack with a layer of HfO₂, less this stack's.", "check_against_measurements": "This method missed its check: for six elements, differences between mean shifts were 0.32 V off, where 0.25 was allowed and predicting no change gives 0.44. That supports a large change's direction, and not its size. The other quantities are unchecked. No measured shift was compared for Lu. No measured shift was compared for Mo.", "limits": "There is no silicon channel, gate metal or fixed charge, and the layer was put at the interface by hand. The potentials have no explicit long-range electrostatics. PET-MAD's energies favour large dipoles more than r²SCAN's do, so it probably exaggerates differences between layers. The slab's free faces can set its gap. The melt's height is fixed by an assumed volume for each oxide, which the added thickness mostly repeats.", "note": "This is one small glass. Its step scatters from glass to glass by 0.6 to 1.2 V, depending on the layer, so only the mean of many is a prediction. A state's shares are as the DFT code divides it among the atoms, and another division would give other shares.", "zero_of_the_shifts": "The blank only adds HfO₂ to HfO₂, which should shift nothing, yet its vacuum step lies 0.26 ± 0.05 V from that of the stack with no layer, for an unknown cause. So the zero of these shifts is unsure by about that much, and those from the blank were mostly more negative than the measured ones. This layer's mean shift is negative from the blank and positive from the stack with no layer, so the calculation doesn't show which way it moves a threshold.", "threshold_shift_of_all_cells_V": {"mean": -0.122, "standard_error": 0.081, "cells": 127, "mean_from_the_stack_with_no_layer": 0.147}, "r2SCAN": {"vacuum_step_hafnia_less_silica_eV": -1.457, "slab_gap_eV": 2.46, "highest_filled_state_shares": {"O": 0.88, "Si": 0.0, "Hf": 0.02, "Mo": 0.0, "Lu": 0.09}, "lowest_empty_state_shares": {"O": 0.37, "Si": 0.0, "Hf": 0.06, "Mo": 0.56, "Lu": 0.0}, "threshold_shift_V": -0.319, "largest_force_left_eV_per_angstrom": 1.526, "dopants": {"Lu": {"effective_coordination_number": 5.69, "oxygen_bond_angstrom": 2.222, "share_of_its_oxygens_on_Si": 0.25, "share_of_its_oxygens_on_Hf": 0.5}, "Mo": {"effective_coordination_number": 3.85, "oxygen_bond_angstrom": 1.78, "share_of_its_oxygens_on_Si": 0.06, "share_of_its_oxygens_on_Hf": 0.47}}, "Si_O_Si_bridges": 45, "oxygens_on_one_Si": 6, "O_O_bonds": 0}, "structure_from_the_learned_potentials": {"cell_angstrom": [10.5, 10.5, 30.0], "elements": "O O Si O Si Si Si O O O O Si O O O O O O O Si O Si O Si O Si Si O O Si O Si O O O O O Si O O Si O Si Si O O Si O O O O Si Si O O O Si O Si O O O O O O O O Si O Si Si O O O O O Hf O O Hf Hf Hf O O Hf O O O O O Hf O O Hf Hf Hf Hf O O O O O Hf O Hf O O O Hf O O O O O O O Hf Hf Hf Hf Hf O Hf Hf O O O O O O Hf O O Hf O O O Hf O O Hf O O O O O O O O O O Mo O Mo O O Mo Lu O O O Mo O O Lu Lu O O Lu O", "tags": "10101110010010010110101010010010010000111011101000000100111001110110001011212111111121122221121212111121122121122222111111212111111121111221111111111111111111111111111111", "positions_angstrom": [[3.661, 1.642, 9.93], [4.858, 1.587, 7.483], [4.9, 6.776, 9.378], [4.294, 5.002, 6.561], [0.273, 2.931, 11.564], [3.411, 2.358, 11.373], [2.709, 5.856, 14.643], [9.667, 4.363, 5.966], [8.791, 8.791, 8.109], [1.847, 2.799, 11.412], [9.619, 6.216, 7.629], [8.195, 3.984, 6.586], [4.037, 5.873, 10.438], [8.882, 0.385, 5.014], [7.023, 5.058, 6.23], [10.219, 3.567, 10.182], [2.601, 3.229, 5.75], [5.965, 0.032, 14.074], [7.828, 2.606, 10.471], [2.325, 1.642, 5.85], [5.849, 5.982, 12.276], [7.65, 1.052, 5.86], [3.598, 8.495, 12.589], [9.894, 7.629, 8.365], [6.343, 8.581, 12.82], [5.708, 5.776, 6.818], [1.197, 8.036, 6.09], [10.136, 6.025, 12.244], [0.794, 8.129, 7.687], [0.125, 5.529, 6.535], [5.847, 7.72, 10.298], [8.999, 10.402, 8.115], [2.305, 1.253, 7.454], [3.629, 1.039, 12.311], [0.942, 1.291, 5.108], [7.701, 0.554, 7.412], [5.988, 5.991, 8.406], [3.509, 1.893, 8.36], [9.823, 1.561, 11.816], [8.097, 7.446, 11.612], [4.393, 5.269, 11.925], [0.524, 9.231, 5.237], [6.505, 7.381, 11.727], [7.16, 10.043, 13.101], [10.41, 3.646, 12.995], [8.339, 3.732, 8.183], [10.29, 5.196, 13.632], [3.242, 3.494, 8.37], [4.696, 9.592, 6.926], [5.389, 7.23, 6.156], [7.774, 2.646, 5.807], [4.857, 0.524, 6.225], [4.173, 8.086, 6.834], [8.337, 5.265, 10.357], [3.883, 7.493, 8.328], [3.593, 0.827, 5.242], [8.65, 3.813, 9.748], [1.124, 5.77, 14.312], [9.212, 6.474, 11.022], [1.544, 5.079, 7.195], [6.196, 0.616, 5.327], [4.484, 2.329, 14.522], [4.341, 3.641, 11.716], [10.073, 7.281, 9.928], [0.556, 6.672, 5.469], [9.11, 0.42, 9.625], [3.465, 5.625, 13.198], [10.387, 0.167, 5.594], [2.803, 8.039, 5.973], [2.924, 4.26, 6.965], [8.468, 1.17, 10.89], [10.269, 0.291, 7.205], [4.955, 2.712, 21.763], [8.372, 0.935, 22.229], [6.013, 4.516, 23.162], [9.878, 6.596, 19.974], [1.738, 6.262, 24.139], [4.983, 6.249, 21.771], [8.26, 2.487, 15.024], [8.346, 4.104, 16.27], [5.376, 6.362, 19.605], [3.456, 1.21, 18.247], [3.89, 9.542, 10.002], [8.388, 8.112, 22.126], [9.423, 1.014, 23.917], [7.663, 2.638, 20.484], [4.642, 0.772, 16.685], [6.012, 1.016, 23.169], [8.209, 2.763, 24.263], [3.068, 8.014, 24.1], [6.901, 6.268, 22.544], [9.85, 9.612, 20.064], [0.258, 4.401, 20.634], [1.738, 9.76, 24.142], [3.963, 8.021, 22.21], [6.902, 2.765, 22.544], [1.562, 2.904, 20.543], [8.207, 6.258, 24.259], [6.475, 7.959, 18.906], [4.398, 5.921, 17.92], [1.521, 8.215, 19.736], [5.544, 1.176, 19.197], [9.425, 4.514, 23.904], [1.822, 6.012, 18.268], [6.282, 3.034, 18.814], [3.064, 1.012, 24.09], [10.487, 2.756, 23.2], [8.313, 4.201, 18.408], [6.902, 9.766, 22.547], [8.36, 4.522, 22.172], [2.396, 6.429, 22.21], [8.207, 9.76, 24.27], [10.486, 6.261, 23.203], [10.486, 9.76, 23.212], [6.011, 8.016, 23.171], [0.698, 4.509, 24.976], [4.021, 4.452, 22.228], [4.007, 0.975, 22.242], [5.848, 9.877, 18.364], [8.844, 4.827, 20.178], [2.954, 4.446, 17.622], [1.631, 2.981, 18.551], [9.424, 8.014, 23.912], [8.473, 8.108, 19.852], [3.066, 4.516, 24.088], [4.939, 9.747, 21.695], [3.802, 9.648, 18.461], [2.425, 9.718, 22.169], [2.929, 1.142, 20.38], [9.414, 1.544, 18.392], [1.468, 6.273, 20.235], [7.326, 9.917, 20.338], [0.698, 1.014, 24.986], [8.823, 0.884, 20.247], [7.404, 6.355, 20.544], [5.494, 8.334, 16.564], [0.246, 1.364, 20.803], [1.737, 2.761, 24.137], [0.697, 8.008, 24.984], [8.729, 8.039, 17.798], [1.355, 10.072, 20.268], [7.854, 8.101, 15.095], [2.893, 4.584, 20.447], [2.544, 2.777, 22.33], [8.584, 10.293, 13.776], [7.339, 0.301, 11.636], [6.601, 3.184, 16.841], [9.104, 5.16, 14.696], [10.319, 3.288, 16.607], [5.782, 4.478, 20.009], [4.271, 3.118, 18.271], [7.328, 7.738, 16.647], [3.168, 7.239, 15.395], [3.123, 9.828, 11.482], [7.253, 5.961, 16.624], [1.586, 1.81, 14.044], [3.073, 1.405, 14.91], [4.633, 8.71, 14.462], [7.214, 10.354, 17.087], [0.035, 0.628, 16.023], [3.79, 7.464, 20.087], [0.351, 1.724, 17.331], [1.417, 0.405, 18.384], [1.439, 9.85, 11.209], [3.181, 7.722, 17.739], [9.815, 1.428, 14.117], [2.982, 4.641, 15.686], [2.351, 1.969, 16.559], [6.46, 1.336, 15.692], [3.118, 10.133, 14.789]]}, "structure_after_r2SCAN": {"cell_angstrom": [10.5, 10.5, 30.0], "elements": "O O Si O Si Si Si O O O O Si O O O O O O O Si O Si O Si O Si Si O O Si O Si O O O O O Si O O Si O Si Si O O Si O O O O Si Si O O O Si O Si O O O O O O O O Si O Si Si O O O O O Hf O O Hf Hf Hf O O Hf O O O O O Hf O O Hf Hf Hf Hf O O O O O Hf O Hf O O O Hf O O O O O O O Hf Hf Hf Hf Hf O Hf Hf O O O O O O Hf O O Hf O O O Hf O O Hf O O O O O O O O O O Mo O Mo O O Mo Lu O O O Mo O O Lu Lu O O Lu O", "tags": "10101110010010010110101010010010010000111011101000000100111001110110001011212111111121122221121212111121122121122222111111212111111121111221111111111111111111111111111111", "positions_angstrom": [[3.853, 1.515, 9.873], [4.858, 1.587, 7.483], [4.847, 6.726, 9.377], [4.294, 5.002, 6.561], [0.351, 2.911, 11.426], [3.434, 2.203, 11.278], [2.867, 5.796, 14.634], [9.667, 4.363, 5.966], [8.791, 8.791, 8.109], [1.865, 2.526, 11.14], [9.619, 6.216, 7.629], [8.195, 3.984, 6.586], [4.028, 5.732, 10.391], [8.882, 0.385, 5.014], [7.023, 5.058, 6.23], [10.261, 3.392, 9.996], [2.601, 3.229, 5.75], [5.92, 0.059, 13.898], [7.83, 2.587, 10.472], [2.325, 1.642, 5.85], [5.936, 5.84, 12.1], [7.65, 1.052, 5.86], [3.685, 8.401, 12.749], [9.894, 7.629, 8.365], [6.369, 8.42, 12.881], [5.708, 5.776, 6.818], [1.197, 8.036, 6.09], [9.981, 6.337, 12.412], [0.794, 8.129, 7.687], [0.125, 5.529, 6.535], [5.581, 7.796, 10.355], [8.999, 10.402, 8.115], [2.305, 1.253, 7.454], [3.52, 0.952, 12.338], [0.942, 1.291, 5.108], [7.701, 0.554, 7.412], [5.988, 5.991, 8.406], [3.509, 1.893, 8.36], [9.838, 1.604, 11.842], [7.974, 7.53, 11.273], [4.448, 5.134, 11.87], [0.524, 9.231, 5.237], [6.434, 7.333, 11.656], [7.116, 9.924, 13.03], [10.749, 3.937, 12.628], [8.339, 3.732, 8.183], [10.481, 5.268, 13.547], [3.242, 3.494, 8.37], [4.696, 9.592, 6.926], [5.389, 7.23, 6.156], [7.774, 2.646, 5.807], [4.857, 0.524, 6.225], [4.173, 8.086, 6.834], [8.496, 5.202, 10.426], [3.883, 7.493, 8.328], [3.593, 0.827, 5.242], [8.697, 3.77, 9.735], [1.309, 5.902, 14.206], [9.212, 6.539, 11.026], [1.544, 5.079, 7.195], [6.196, 0.616, 5.327], [4.525, 2.406, 14.398], [4.321, 3.503, 11.673], [10.127, 7.283, 9.923], [0.556, 6.672, 5.469], [9.168, 0.431, 9.619], [3.641, 5.529, 13.205], [10.387, 0.167, 5.594], [2.803, 8.039, 5.973], [2.924, 4.26, 6.965], [8.517, 1.175, 10.885], [10.269, 0.291, 7.205], [5.29, 2.316, 21.657], [8.704, 0.56, 22.144], [6.335, 4.098, 23.079], [10.163, 6.16, 20.032], [2.06, 5.845, 24.056], [5.314, 5.816, 21.66], [8.81, 2.098, 14.934], [8.787, 3.673, 16.164], [5.688, 6.018, 19.473], [3.867, 0.772, 18.106], [2.45, 9.557, 10.52], [8.715, 7.672, 22.058], [9.746, 0.596, 23.833], [7.979, 2.234, 20.381], [5.207, 0.179, 16.594], [6.334, 0.598, 23.086], [8.532, 2.346, 24.18], [3.39, 7.596, 24.017], [7.223, 5.851, 22.46], [10.19, 9.192, 19.959], [0.539, 3.909, 20.524], [2.061, 9.342, 24.059], [4.291, 7.605, 22.132], [7.224, 2.347, 22.461], [1.908, 2.454, 20.46], [8.53, 5.84, 24.176], [6.809, 7.581, 18.771], [4.592, 5.631, 17.834], [1.786, 7.752, 19.618], [5.83, 0.74, 19.105], [9.747, 4.096, 23.82], [2.032, 5.468, 18.317], [6.627, 2.592, 18.644], [3.386, 0.594, 24.006], [10.809, 2.338, 23.117], [8.674, 3.782, 18.293], [7.224, 9.348, 22.464], [8.668, 4.105, 22.092], [2.721, 5.995, 22.139], [8.529, 9.342, 24.186], [10.808, 5.844, 23.12], [10.808, 9.342, 23.129], [6.333, 7.598, 23.087], [1.021, 4.091, 24.893], [4.338, 4.042, 22.158], [4.338, 0.574, 22.15], [6.261, 9.499, 18.12], [9.123, 4.379, 20.086], [3.271, 4.084, 17.521], [2.072, 2.523, 18.481], [9.746, 7.596, 23.829], [8.787, 7.697, 19.798], [3.388, 4.098, 24.005], [5.26, 9.331, 21.644], [4.149, 9.198, 18.293], [2.737, 9.284, 22.066], [3.289, 0.72, 20.266], [9.87, 1.236, 18.387], [1.693, 5.788, 20.241], [7.686, 9.48, 20.357], [1.02, 0.596, 24.902], [9.158, 0.453, 20.158], [7.693, 5.944, 20.449], [6.299, 8.147, 16.22], [0.601, 0.894, 20.754], [2.06, 2.343, 24.054], [1.019, 7.591, 24.901], [9.195, 7.54, 17.78], [1.693, 9.657, 20.157], [8.708, 7.5, 15.024], [3.203, 4.137, 20.404], [2.88, 2.34, 22.256], [8.415, 10.031, 13.971], [7.479, 0.19, 11.626], [7.021, 2.705, 16.678], [9.446, 4.858, 14.687], [10.77, 2.976, 16.619], [6.117, 4.109, 19.723], [4.654, 2.703, 18.0], [7.952, 7.249, 16.47], [3.392, 7.123, 15.465], [2.58, 9.711, 12.184], [7.626, 5.515, 16.505], [1.586, 1.986, 13.921], [3.128, 1.476, 14.614], [4.773, 8.745, 14.688], [7.844, 10.209, 17.241], [0.396, 0.286, 15.952], [4.092, 7.087, 20.045], [0.746, 1.377, 17.272], [1.821, -0.025, 18.267], [0.941, 9.807, 12.864], [3.2, 7.356, 17.902], [10.147, 0.757, 13.989], [3.028, 4.517, 15.629], [2.753, 1.614, 16.429], [7.101, 0.853, 15.598], [3.214, 10.167, 14.604]]}, "run_times": ["melt and quench of 2 cells with the learned potential PET-MAD, 64 runs (170 atoms): 2,502 to 6,261 s each on 4 vCPUs (AMD EPYC, Intel Xeon).", "r²SCAN relaxation, 128 runs (170 atoms): 121 to 1,230 s each on 16 vCPUs (AMD EPYC, Intel Xeon).", "HSE06 single point, 4 runs (170 atoms): 420 to 879 s each on 16 vCPUs (AMD EPYC)."]}